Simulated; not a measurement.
{"formula": "Pd3In2Ga2", "space_group": "Immm", "property": "Bader charges", "method": {"name": "r²SCAN, with Bader's analysis of the density", "program": "our DFT code", "known_error": "In our tests on over 100 crystals, our DFT code's and VASP's mean charges of an element differed by 0.01 e in the median, and by about 0.3 e at most, in perchlorates, where our DFT code's match a calculation with all the electrons."}, "notes": ["Sites are numbered by element in the order of the structure's list, and are given only where an element's atoms differ by 0.05 e or more.", "A Bader charge is not an oxidation state: in a salt it's usually smaller, and in an alloy it also counts how the atoms share the space.", "Our own script averages the atoms' charges, and gives any maximum of the density on a bond between two like atoms of a non-metal or metalloid to those atoms.", "Electrons between the atoms, as in an electride, count as an atom's unless the density has a maximum there."], "structure": {"cell": {"a": 4.206, "b": 4.609, "c": 12.741}, "sites": [["Pd", "2a", 0, 0, 0], ["Pd", "4i", 0, 0, 0.2382], ["In", "4j", 0.5, 0, 0.3818], ["Ga", "4j", 0.5, 0, 0.1208]], "relaxed_in": "r²SCAN", "starting_structure": "a calculated one from the Alexandria database"}, "values": {"mean_charges_e": {"Pd": -0.66, "In": 0.59, "Ga": 0.4}, "charges_of_unlike_sites_e": {"Pd1": -0.76, "Pd2": -0.61}, "mean_basin_volumes_Å3": {"Pd": 18.6, "In": 18.4, "Ga": 15.4}}, "ground_state": {"method": "r²SCAN", "program": "our DFT code", "energy_above_hull_meV_per_atom": 82, "magnetic_order": "none"}, "run_times": {"this_property": ["Our DFT code, r²SCAN single point with Bader charges (7 atoms, 720 k-points): 37 s on 4 vCPUs (Intel Xeon)."]}}